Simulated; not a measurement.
{"step": "N2H4* → NH2NH* + H*", "covered_by": "dmpd*, 2 in the cell, or 1.2 a nm²", "abbreviations": {"dmpd": "2,4-dimethylpentadienyl, C7H11"}, "face": "Ru(10-15)", "about": "Part of a network of reactions for the thermal atomic layer deposition of Ru on itself. The slab was cut from the crystal at rev-vdW-DF2's lattice (a = 2.711, c = 4.276 Å), and is 7.2 Å thick, with its lowest 50% of atoms held. It has narrow (0001) terraces, between steps of both close-packed sorts. In rev-vdW-DF2's tests of this slab with Cl, CO and an adatom, a finer k-mesh than the energies' moved an energy of adsorption by up to 0.01 eV (0.6%), a wider cell (where the site was the same) by 0.01 eV (0.6%), and more held layers by 0.13 eV (7.0%), where the percentages are of those energies' mean size.", "method": "Plane-wave PAW DFT in our DFT code. rev-vdW-DF2 made the structures and vibrations, from starts that learned potentials proposed, and r²SCAN+rVV10, optB88-vdW and RPBE are single points on those structures. optB88-vdW is close kin to rev-vdW-DF2, so their agreement shows little. RPBE has no dispersion, so it binds large fragments too weakly, to the slab and to each other. A star marks what is adsorbed. Energies are electronic, with no zero-point energy unless they say so. PET-MAD ran with D3 dispersion. The slab is Ru100, with its lowest 50 atoms held, in a cell of 1.69 nm² by 25 Å, with a dipole correction. Its k-mesh is 2×2 shifted for structures and 2×2 shifted for energies, which are extrapolated from a Gaussian smearing of 0.2 eV. Each energy had a search for lower electronic states. rev-vdW-DF2's also tested for a magnet, and the other methods have spin only where it found one. In a bond or a structure the slab's atoms are marked (s) and the layer's (l), and z is from the slab's highest atom under the layer alone. Atoms count as bonded within 1.22 times the sum of their covalent radii plus 0.1 Å, and hollows of different stacking aren't told apart. Wavenumbers are with the slab held still, so by the reduced mass the stretch of a bond to one of its atoms is too low, by up to about half where that atom is much the lighter. The layer is held still too, so the stretch of a heavy atom's bond to one of its light atoms can be several times too low. The layer's copies are spectators, and whatever the equation names is added to them. Every structure has that same count, which stay whole on the slab but are arranged anew, and its energy is taken against the layer alone, as its own search arranged it, which needn't be the lowest way. What is added can squeeze the spectators into the rest of a small cell, which can cost more than on a wide face at this coverage. Only a metal atom that is added, bare or in a complex, may bond to spectators, and not if one of its ligands is their like. Any other bond to one counts as another species, and so as another step. Whether such a layer would form, or last at a process's temperature, isn't tested here. Each reactant and product is at its lowest found, in a cell of its own with the whole layer.", "the_layer_alone_in_rev-vdW-DF2": {"copies_by_their_bonds": {"C to 1 Ru (×3); C to 2 Ru (×2)": 1, "C to 1 Ru (×2); C to 2 Ru (×3)": 1}}, "search": "The learned potential PET-MAD began 18 scans and 40 guesses with the bonds half made, tried tops in 64 further arrangements of the spectators, and refined the lowest. DFT tried 3 of its lowest paths, and a lower one may exist. Moves between sites, of the spectators too, are taken to be faster than the step.", "known_errors": ["Against 15 barriers of small molecules on Ru, Rh, Ir and NiAl, derived from measurements (three are those of functionals that match molecular beams, one of them RPBE), the mean absolute error was 0.41 eV (46% of the mean size) in rev-vdW-DF2, 0.50 (55%) in r²SCAN+rVV10, 0.35 (39%) in optB88-vdW and 0.16 (18%) in RPBE. On average rev-vdW-DF2 put the 7 from the gas 0.56 eV (77%) too low, the 5 splittings on the surface 0.29 eV (31%) too low and the 3 recombinations 0.28 eV (22%) too high. In rev-vdW-DF2, 29 differences between them of over 0.2 eV (0.87 on average) were 58% off, and 86% had the right sign. So rev-vdW-DF2 missed our pass mark (0.2 eV and 25%, with differences under 50% off and 85% right in sign). RPBE met it. Trends between faces are barely tested. No measured case had a halogen, a precursor or a large ligand, or was on Mo or a silicide.", "That check is of clean faces. Among spectators only two values were checked, water's binding among O on Ru and CO's barrier to burning among O on Rh (with 0.44 of a layer, against the measured 0.5), and the mean absolute error was 0.18 eV (20% of the mean size) in rev-vdW-DF2, 0.33 (37%) in r²SCAN+rVV10, 0.18 (21%) in optB88-vdW and 0.27 (30%) in RPBE. These are too few for a pass.", "A lower arrangement may exist. A fragment that is no step's reactant has seldom had such a start.", "Of 161 random states and tops on covered faces, a search twice as long from another seed found one lower by over 0.1 eV for 29 (18%), by 1.12 eV at most, and only a higher one for 25. It found one for 1 of the 2 that had none.", "In 14 random cases with no spin in the narrower cells, VASP's r²SCAN+rVV10 gave the saddles' heights over their two ends within 0.008 eV of this program's on average (1.0% of their mean size), and 0.04 eV at worst."], "outcome": "The top is a saddle that was converged on DFT's forces, with a negative curvature along its mode. DFT relaxations from its two sides gave the structures before and after it. Those could stop at 0.05 eV/Å, so either may be a shelf and no true minimum.", "top_above_the_reactants_eV": {"covered": {"rev-vdW-DF2": 0.56, "r²SCAN+rVV10": 0.61, "optB88-vdW": 0.6, "RPBE": 0.71, "range": "0.15 eV, 24% of their mean size (0.05 eV without RPBE)"}, "clean": {"rev-vdW-DF2": 0.68, "r²SCAN+rVV10": 0.74, "optB88-vdW": 0.71, "RPBE": 0.81}}, "top_above_the_free_molecule_eV": {"covered": {"rev-vdW-DF2": -1.09, "r²SCAN+rVV10": -1.15, "optB88-vdW": -1.1, "RPBE": -0.12, "range": "1.03 eV, 119% of their mean size (0.06 eV without RPBE)", "signs": "agree"}, "clean": {"rev-vdW-DF2": -1.37, "r²SCAN+rVV10": -1.5, "optB88-vdW": -1.28, "RPBE": -0.39}}, "top_above_the_products_eV": {"covered": {"rev-vdW-DF2": 1.22, "r²SCAN+rVV10": 1.39, "optB88-vdW": 1.18, "RPBE": 1.21, "range": "0.21 eV, 17% of their mean size (0.21 eV without RPBE)"}, "clean": {"rev-vdW-DF2": 1.23, "r²SCAN+rVV10": 1.36, "optB88-vdW": 1.23, "RPBE": 1.21}}, "reaction_energy_eV": {"covered": {"rev-vdW-DF2": -0.66, "r²SCAN+rVV10": -0.78, "optB88-vdW": -0.58, "RPBE": -0.51, "range": "0.27 eV, 43% of their mean size (0.20 eV without RPBE)", "signs": "agree"}, "clean": {"rev-vdW-DF2": -0.56, "r²SCAN+rVV10": -0.62, "optB88-vdW": -0.52, "RPBE": -0.41}}, "rise_of_the_top_from_the_clean_face_eV": {"rev-vdW-DF2": 0.28, "r²SCAN+rVV10": 0.35, "optB88-vdW": 0.18, "RPBE": 0.27, "range": "0.17 eV, 63% of their mean size (0.17 eV without RPBE)", "signs": "agree"}, "rates": {"about": "By transition-state theory, at kT/h over the highest in free energy of the top and the two sides, with no tunnelling, diffusion or count of equivalent paths. Where two fragments meet, a constant is per site, and is to be multiplied by both coverages. The adsorbate's atoms vibrate harmonically on a rigid slab, with imaginary modes and those under 50 cm⁻¹ raised to that, which understates the entropy of what is loosely bound. They leave out the layer's own vibrations and the entropy of its arrangements.", "°C": [200, 300, 400], "forward": {"rev-vdW-DF2_zero_point_change_to_the_top_eV": -0.24, "rev-vdW-DF2_prefactor_over_the_top_at_300_°C_per_s": "7.2e+12", "log10_rate_constant_per_s": {"rev-vdW-DF2": [9.4, 10.1, 10.6], "r²SCAN+rVV10": [8.9, 9.6, 10.2], "optB88-vdW": [9.0, 9.7, 10.3], "RPBE": [7.8, 8.8, 9.5], "range": [1.6, 1.3, 1.1], "range_without_RPBE": [0.5, 0.5, 0.4]}}, "backward": {"rev-vdW-DF2_zero_point_change_to_the_top_eV": -0.09, "rev-vdW-DF2_prefactor_over_the_top_at_300_°C_per_s": "2.5e+13", "log10_rate_constant_per_s": {"rev-vdW-DF2": [1.3, 3.5, 5.0], "r²SCAN+rVV10": [-0.6, 1.9, 3.7], "optB88-vdW": [1.7, 3.8, 5.3], "RPBE": [1.4, 3.6, 5.1], "range": [2.3, 1.9, 1.6], "range_without_RPBE": [2.3, 1.9, 1.6]}}, "from_the_gas": {"about": "Of an ideal gas that is trapped at every collision, and then either leaves or takes this step, on 15 sites a nm². It assumes a free way to where the path begins, which may be a ready hole in the layer, so the real chance may be orders of magnitude lower.", "collisions_per_site_and_s_at_10_Pa": [14000.0, 13000.0, 12000.0], "log10_chance_per_collision_if_the_way_in_is_free": {"rev-vdW-DF2": [0.0, 0.0, 0.0], "r²SCAN+rVV10": [0.0, 0.0, 0.0], "optB88-vdW": [0.0, 0.0, 0.0], "RPBE": [-1.2, -1.6, -1.9], "range": [1.2, 1.6, 1.9], "range_without_RPBE": [0.0, 0.0, 0.0]}}}, "in_rev-vdW-DF2": {"apart": {"N2H4*": "N to 1 Ru (×2)", "H*": "H to 2 Ru", "NH2NH*": "N to 2 Ru; N to 1 Ru"}, "along_the_path": {"before": {"eV_against_the_top_on_the_structures_mesh": -0.57, "parting_N1–H2_Å": 1.05, "bonded": "N to 1 Ru (×2)"}, "top": {"eV_against_the_top_on_the_structures_mesh": 0.0, "parting_N1–H2_Å": 1.51, "bonded": "N to 1 Ru (×2); H to 1 Ru"}, "after": {"eV_against_the_top_on_the_structures_mesh": -0.99, "parting_N1–H2_Å": 3.06, "bonded": "N to 1 Ru (×2); H to 3 Ru"}}, "at_the_top": {"bonds_to_the_slab_Å": {"N1–Ru(s)": [2.08], "H2–Ru(s)": [1.94], "N4–Ru(s)": [2.17]}, "own_bonds_Å": {"N1–H3": 1.03, "N1–N4": 1.44, "N4–H5": 1.04, "N4–H6": 1.03}, "bader_charge_e": -0.2, "bader_charges_e": {"N1": -0.67, "H2": 0.06, "H3": 0.35, "N4": -0.7, "H5": 0.38, "H6": 0.38}, "work_function_eV": {"the_layer_alone": 4.01, "with_it": 3.7}, "wavenumbers_cm-1": "1230i 117 175 184 364 424 494 544 792 900 922 1043 1193 1283 1524 3157 3309 3359", "to_the_nearest_spectators_Å": ["H3–H(l) 2.35", "H6–H(l) 2.54"], "structure_Å": "N1 0.00 0.00 1.20; H2 -1.01 -0.52 0.20; H3 -0.05 -0.61 2.03; N4 -0.51 1.32 1.47; H5 -1.55 1.33 1.41; H6 -0.21 1.66 2.39; Ru(s) 1.56 0.12 -0.17; Ru(s) -0.40 -1.01 -1.57; Ru(s) 0.33 2.47 -0.17; H(l) -1.75 -2.22 2.17; H(l) -1.24 3.99 2.41"}}, "notes": ["Some of the clean face's values are from a cell of another width."], "doubts": ["The barrier to getting through the layer from the gas has no estimate here, and may be what limits this step."], "run_times": ["a search for a fragment's layers with the learned potential PET-MAD (190 atoms): 2,740 s on 16 vCPUs (AMD EPYC).", "anneals by molecular dynamics, and relaxations with a learned potential, and not DFT (136 atoms): 121 s on one shared H100.", "relaxations with a learned potential, and not DFT (136 atoms): 2 s on one shared H100.", "rev-vdW-DF2 relaxation of a slab in our DFT code, 4 runs (136 atoms): 371 to 714 s each on 16 vCPUs (AMD EPYC).", "rev-vdW-DF2 single point on a slab in our DFT code, with a search for lower electronic states, 3 runs (136 to 142 atoms): 202 to 995 s each on 16 vCPUs (AMD EPYC, Intel Xeon).", "a search for a fragment's poses with the learned potential PET-MAD (106 atoms): 258 s on 16 vCPUs (AMD EPYC).", "a search for a step's saddles with the learned potential PET-MAD, 2 runs (106 to 142 atoms): 993 to 1,975 s each on 16 vCPUs (Intel Xeon).", "a search for a fragment's poses among spectators with the learned potential PET-MAD (142 atoms): 464 s on 16 vCPUs (AMD EPYC).", "rev-vdW-DF2 search for a saddle and its ends in our DFT code, with the learned potential PET-MAD choosing the steps (142 atoms): 2,739 s on 16 vCPUs (Intel Xeon).", "r²SCAN+rVV10 single point on a slab in our DFT code, with a search for lower electronic states, 2 runs (136 to 142 atoms): 408 to 581 s each on 16 vCPUs (AMD EPYC, Intel Xeon).", "optB88-vdW single point on a slab in our DFT code, with a search for lower electronic states, 2 runs (136 to 142 atoms): 75 to 103 s each on 16 vCPUs (AMD EPYC).", "RPBE single point on a slab in our DFT code, with a search for lower electronic states, 2 runs (136 to 142 atoms): 82 to 105 s each on 16 vCPUs (AMD EPYC, Intel Xeon).", "rev-vdW-DF2 force constants of an adsorbate by finite differences in our DFT code (142 atoms): 1,776 s on 16 vCPUs (AMD EPYC)."]}